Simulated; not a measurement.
{"formula": "C24H46Cl2P2Pd", "space_group": "P-1", "property": "band gap", "method": {"name": "HSE06, without phonons or spin–orbit coupling, but for the values that name the coupling", "program": "dft", "known_error": ""}, "notes": ["If this gap lies between the filled and the empty d levels of Pd, excitations within that shell can absorb light far below it.", "Coordinates of k are in the reciprocal axes of the conventional cell."], "structure": {"cell": {"a": 7.691, "b": 7.72, "c": 10.982, "alpha": 97.36, "beta": 104.31, "gamma": 97.18}, "sites": [["Pd", "1a", 0, 0, 0], ["C", "2i", 0.0111, 0.3809, 0.2184], ["C", "2i", 0.0679, 0.1702, 0.3881], ["C", "2i", 0.0979, 0.4956, 0.7213], ["C", "2i", 0.1026, 0.9632, 0.6868], ["C", "2i", 0.148, 0.298, 0.312], ["C", "2i", 0.221, 0.5804, 0.6473], ["C", "2i", 0.2501, 0.8914, 0.7803], ["C", "2i", 0.3073, 0.7154, 0.011], ["C", "2i", 0.3071, 0.7798, 0.1488], ["C", "2i", 0.3444, 0.7528, 0.7197], ["C", "2i", 0.4383, 0.6982, 0.2445], ["C", "2i", 0.4388, 0.7673, 0.3809], ["P", "2i", 0.141, 0.8037, 0.8951], ["H", "2i", 0.0011, 0.3847, 0.6578], ["H", "2i", 0.0406, 0.2454, 0.4705], ["H", "2i", 0.0621, 0.0719, 0.742], ["H", "2i", 0.0868, 0.4555, 0.1644], ["H", "2i", 0.1736, 0.0947, 0.4277], ["H", "2i", 0.1392, 0.6024, 0.5559], ["H", "2i", 0.1794, 0.4361, 0.7964], ["H", "2i", 0.165, 0.0221, 0.619], ["H", "2i", 0.1693, 0.7487, 0.1599], ["H", "2i", 0.2262, 0.2286, 0.2564], ["H", "2i", 0.245, 0.4053, 0.3791], ["H", "2i", 0.2772, 0.5707, 0.9904], ["H", "2i", 0.3069, 0.4855, 0.6239], ["H", "2i", 0.3016, 0.7437, 0.3938], ["H", "2i", 0.3419, 0.9247, 0.1703], ["H", "2i", 0.3533, 1.0044, 0.8331], ["H", "2i", 0.4002, 0.5537, 0.2235], ["H", "2i", 0.4112, 0.8138, 0.6546], ["H", "2i", 0.4423, 0.754, 0.9977], ["H", "2i", 0.4542, 0.7226, 0.7947], ["H", "2i", 0.4244, 0.2731, 0.7678], ["H", "2i", 0.4864, 0.9102, 0.4045], ["H", "2i", 0.4735, 0.2952, 0.5494], ["Cl", "2i", 0.2202, 0.233, 0.9979]], "relaxed_in": "r²SCAN+rVV10", "starting_structure": "a measured one from the Crystallography Open Database"}, "values": {"band_gap_eV": 3.85, "gap_type": "indirect", "valence_top_at": "zone-boundary point k = (0.5, −0.5, 0)", "conduction_bottom_at": "Γ", "least_direct_gap_eV": 4.13, "least_direct_gap_at": "zone-boundary point k = (0, 0, 0.5)", "band_gap_with_spin_orbit_eV": 3.8}, "ground_state": {"method": "r²SCAN+rVV10", "program": "dft", "energy_above_hull_meV_per_atom": 54, "band_gap_eV": 2.86, "magnetic_order": "none"}, "notes_on_the_results": {"notes": ["The gap with spin–orbit coupling is HSE06's, less the 0.05 eV that the coupling takes from the gap in r²SCAN on this structure."]}, "run_times": {"this_property": ["HSE06 single point with band energies (75 atoms, 18 k-points, bands at 7 k-points): 21 s on 32 vCPUs (AMD EPYC).", "r²SCAN single point, 2 runs (75 atoms): 12 s (18 k-points) and 71 s (72 k-points) on 16 vCPUs (Intel Xeon).", "r²SCAN single point with band energies, 2 runs (75 atoms, 18 k-points): 15 s (bands at 81 k-points) and 17 s (bands at 22 k-points) on 16 vCPUs.", "r²SCAN+SOC single point with band energies (75 atoms, 18 k-points, with a search for the band edges over many further k-points): 19 s on 16 vCPUs (AMD EPYC).", "Together these used 47 vCPU-minutes.", "Of these, the runs added for a study of the band edges with spin–orbit coupling (methods run: r²SCAN, r²SCAN+SOC) used 36 vCPU-minutes.", "A calculation may also rest on runs that weren't added for it."]}}